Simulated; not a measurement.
{"film": "amorphous InGaZnO₄ (cooled at 270 K/ps)", "defect": "an oxygen vacancy", "method": "Plane-wave PAW DFT in VASP 6.6.1, with the potentials In_d, Ga_d_GW, Zn, O and H, at 450 eV, in a periodic amorphous cell of about 72 metal atoms, made self-consistent at the one k-point (¼, ¼, ¼). Each run begins with a rough one in PBEsol, which in a charged cell gives a BRMIX warning, as it starts from neutral atoms. Every run is a single point at a structure that r²SCAN relaxed in our DFT code, in a cell that a learned potential had quenched. A defect's structure is a minimum from a search about one site. It needn't be the lowest there, nor its charge the stable one. The cell has one defect for about 100 O, and a uniform background cancels any charge. Its O are matched to the perfect film's by the least movement, which also names any vacant site, and a distance from the defect is from the nearest of that site and its H. r²SCAN and LAK are meta-GGAs, and HSE06 is a screened hybrid. A shift is a core electron's binding energy, as XPS sees it, less its element's mean in the perfect cell. An initial-state shift has no hole, and is that of the depth of r²SCAN's 1s level, for the metals too. A shift with the hole comes from the cost in total energy of taking an electron from one atom's O 1s, In 3d, Ga 2p or Zn 2p shell and out of the cell, while the valence electrons relax, without spin, and the atoms and the other core electrons are held. That cost less the 1s level's depth is set against its mean over eight O, or two atoms of that metal, drawn at random from the perfect cell, and the difference is added to the initial-state shift. A defect's cell is aligned with the perfect one on the levels of the half of the atoms that lie furthest from the defect. The atoms described are any hydroxyl's O, the nearest metal to any H on metal and, where electrons are trapped, the nearby metal or pair of metals whose spheres gain most s electrons in r²SCAN. Beside an H, those must also match the metals that hold the electrons in our DFT code. If that leaves no O or no metal, the most changed one is added, which is that within 4 Å whose 1s level the defect moves most, up or down. In, Ga and Zn count as bonded to O within 2.65, 2.35 and 2.5 Å, and to H within 2.45, 2.2 and 2.25, and H to O within 1.3.", "film's_making": "The film is modelled by 8 cubic, periodic and stoichiometric cells of 168 atoms, with no surface and no hydrogen of their own. A learned potential cooled each from a melt, at 270 K/ps from 1,900 to 700 K, at no pressure. r²SCAN relaxed the cells to zero pressure, though a cube keeps a shear stress of about 1 GPa, and aged them: it put a vacancy (neutral, and +2) or a proton at each O, or a hydride beside each metal atom, relaxed, undid that and relaxed again, and kept any form that was over 0.04 eV lower with no O–O or metal–metal bond. A wider search can still find lower ones. A sputtered or ALD film isn't made so, and its structure may differ.", "known_errors": "An initial-state shift can have the wrong sign beside a defect: in our first 450 or so defects, r²SCAN's hole added 0.4 to 1.0 eV at a hydroxyl, and took 0.3 to 1.0 eV from a metal with trapped electrons, 0.2 ± 0.1 from a hydride's metal and 0.1 ± 0.2 from an O beside a vacancy. Beside a charged defect that was alone, with no free carriers, the shifts would be roughly 0.2 eV higher for each positive charge and lower for each negative one, which can be 100% of them, and that isn't added. The few drawn atoms leave the zero of the shifts with a hole unsure by about 0.04 eV, or 8% of a shift of 0.5 eV. In five defects' cells, a cutoff of 600 eV or four k-points moved r²SCAN's shifts by at most 0.01 eV, or 2% of their mean size. Between gases, such shifts were within about 5% of those of PySCF with all electrons, though each metal had only two or three gases. No larger cell was tried, and no second code has repeated a film.", "lab_check": "Against hydroxyls' measured O 1s shifts in eight crystalline hydroxides and oxyhydroxides, r²SCAN's were 14% (0.16 eV) off on average, mostly too small, which passes our bar of 25%. LAK's and HSE06's were 12% off. In amorphous InGaZnO₄, ZnGa₂O₄ and ZnAl₂O₄, seven separations of O 1s from a metal's line, less the same in that metal's own oxide, were 92% (0.23 eV) off in r²SCAN, which misses that bar, though the sources themselves scatter by 0.1 to 0.3 eV. The shifts of metal–metal bonds in GaSe and InSe had the right sign and were 33% too small, but are too few for a test. No shift at a vacancy or a hydride was checked.", "series": "XPS shifts: oxygen vacancies in amorphous InGaZnO₄ (cooled at 270 K/ps)", "cell": {"name": "cell 3, site 167", "atoms_with_no_defect": "In24 Ga24 Zn24 O96", "side_Å": 13.01, "film's_density_g/cm³": 5.75}, "charge": "+2", "metals_about_the_vacant_site_in_the_perfect_film": "InGaZn", "atoms_within_4_Å_of_the_defect_or_described_below,_by_their_numbers_in_this_cell,_xyz_in_Å": "the vacant site: 0.00 0.00 0.00; Ga 34: -0.89 0.69 1.27; O 150: -1.69 0.23 -0.40; O 125: 0.66 0.16 2.18; Zn 65: -0.85 0.87 -2.05; O 77: 0.51 -0.60 -2.38; O 105: 1.19 -2.40 0.61; O 103: -0.45 2.52 1.08; In 18: 1.91 -1.76 -1.23; Zn 56: 0.89 -1.82 2.37; O 157: -1.50 -2.75 -0.26; O 119: 0.68 2.17 -2.32; O 163: -2.08 0.32 2.64; In 6: 0.00 3.53 -0.80; Zn 67: -3.43 1.30 -0.55; O 122: -2.07 2.95 -1.11; In 7: -3.08 -1.82 -1.28; In 16: 2.02 0.72 -3.29; Ga 46: 2.02 0.51 3.38", "about_this_form": ["This form is a minimum in r²SCAN, but not in HSE06. Relaxing it in HSE06 in our DFT code led to another structure, with a move of 0.8 Å and a formation energy about 0.1 eV lower. All values here, HSE06's included, are at r²SCAN's structure."], "atoms": [{"line": "O 1s of atom 150", "is": "the most changed O within 4 Å", "neighbours_(and_how_many_O_each_metal_has)": "Ga at 1.91 Å (4 O), Zn at 1.97 Å (4 O), Zn at 2.05 Å (5 O), In at 2.63 Å (6 O)", "from_the_defect_Å": 1.75, "in_the_perfect_film": "Zn at 1.87 Å (4 O), Zn at 1.98 Å (5 O), In at 2.08 Å (6 O), In at 2.22 Å (6 O)", "moved_from_there_Å": 1.69, "initial-state_shift_in_r²SCAN_eV": 0.64, "of_which_the_change_from_the_perfect_film_eV": 0.71, "shift_with_the_hole_eV": {"r²SCAN": 0.49, "LAK": 0.49, "HSE06": 0.51}}, {"line": "In 3d of atom 7", "is": "the most changed metal within 4 Å", "neighbours": "O at 2.04, 2.10, 2.23, 2.29, 2.33 and 2.63 Å; nearest metal Ga at 2.92 Å", "from_the_defect_Å": 3.8, "in_the_perfect_film": "O at 2.02, 2.08, 2.13, 2.25, 2.31 and 2.45 Å; nearest metal Ga at 2.99 Å", "moved_from_there_Å": 0.26, "initial-state_shift_in_r²SCAN_eV": 0.45, "of_which_the_change_from_the_perfect_film_eV": 0.81, "shift_with_the_hole_eV": {"r²SCAN": 0.33, "LAK": 0.36, "HSE06": 0.36}}], "other_atoms_within_4_Å": {"columns": "the atom (and its neighbours), its distance from the defect in Å, its initial-state shift in r²SCAN, and the change in that from the perfect film, in eV", "rows": ["Ga 34 (4 O) 1.70 0.63 0.36", "O 125 (Ga2Zn) 2.28 0.23 0.11", "Zn 65 (4 O) 2.39 0.80 0.80", "O 77 (In3Zn) 2.51 0.56 0.39", "O 105 (In2Zn, was In2GaZn) 2.74 -0.69 -0.59", "O 103 (InGa2) 2.78 0.90 -0.02", "In 18 (5 O) 2.87 0.16 -0.09", "Zn 56 (4 O) 3.12 -0.11 -0.37", "O 157 (InGa2) 3.15 0.12 0.35", "O 119 (In3Zn) 3.25 0.66 0.01", "O 163 (Ga2Zn, was Ga2Zn2) 3.37 0.35 -0.48", "In 6 (5 O) 3.62 0.39 -0.01", "Zn 67 (5 O) 3.71 0.29 0.24", "O 122 (In2GaZn) 3.77 0.09 0.01", "In 16 (5 O) 3.93 0.07 0.48", "Ga 46 (4 O) 3.97 0.53 0.23"]}, "initial-state_shifts_in_r²SCAN_of_the_cell's_95_O": {"mean_change_from_the_perfect_film_of_the_9_within_4_Å_eV": 0.05, "greatest_eV": {"here": 0.93, "at_the_same_sites_in_the_perfect_film": 1.0}, "number_over_+0.8_eV": {"here": 4, "at_the_same_sites_in_the_perfect_film": 6}}, "rough_addition_to_the_shifts_beside_the_defect_if_it_were_alone,_with_no_background_or_free_carriers,_as_a_point_charge_in_the_film's_calculated_static_permittivity_eV": 0.42, "mean_seconds_for_one_hole_on_16_vCPUs,_with_the_last_two_starting_from_r²SCAN's_orbitals": {"the start in PBEsol": 295, "r²SCAN": 452, "LAK": 545, "HSE06": 2792}, "run_times": ["r²SCAN ground state, with core levels and field gradients, in VASP, 2 runs (167 to 168 atoms): 620 to 626 s each on 16 vCPUs (AMD EPYC, Intel Xeon).", "single points with a core hole in r²SCAN, then LAK, then HSE06, in VASP, 2 runs (167 atoms): 3,765 to 4,406 s each on 16 vCPUs (AMD EPYC, Intel Xeon).", "LAK ground state, with core levels and field gradients, in VASP (167 atoms): 1,077 s on 16 vCPUs (AMD EPYC).", "HSE06 ground state, with core levels and field gradients, in VASP (167 atoms): 2,907 s on 16 vCPUs (AMD EPYC)."]}